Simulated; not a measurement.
{"formula": "CaAuInAl", "space_group": "Cmc2_1", "property": "Bader charges", "method": {"name": "r²SCAN, with Bader's analysis of the density", "program": "our DFT code", "known_error": "In our tests on over 100 crystals, our DFT code's and VASP's mean charges of an element differed by 0.01 e in the median, and by about 0.3 e at most, in perchlorates, where our DFT code's match a calculation with all the electrons."}, "notes": ["A Bader charge is not an oxidation state: in a salt it's usually smaller, and in an alloy it also counts how the atoms share the space.", "Our own script averages the atoms' charges, and gives any maximum of the density on a bond between two like atoms of a non-metal or metalloid to those atoms.", "Electrons between the atoms, as in an electride, count as an atom's unless the density has a maximum there.", "The values leave out spin–orbit coupling."], "values": {"mean_charges_e": {"Ca": 1.38, "Au": -2.16, "In": -0.18, "Al": 0.96}, "mean_basin_volumes_Å3": {"Ca": 14.1, "Au": 32.1, "In": 25.8, "Al": 14.7}}, "structure": {"cell": {"a": 4.487, "b": 10.616, "c": 7.283}, "sites": [["Ca", "4a", 0, 0.076, 0], ["Au", "4a", 0, 0.2105, 0.4796], ["In", "4a", 0, 0.3788, 0.1848], ["Al", "4a", 0, 0.3478, 0.7919]], "relaxed_in": "r²SCAN", "starting_structure": "a calculated one from the Open Quantum Materials Database"}, "ground_state": {"method": "r²SCAN", "program": "our DFT code", "energy_above_hull_meV_per_atom": 44, "magnetic_order": "none"}, "run_times": {"this_property": ["Our DFT code, r²SCAN single point with Bader charges (8 atoms, 540 k-points): 30 s on 4 vCPUs (AMD EPYC)."]}}